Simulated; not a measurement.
{"formula": "Fe5SiC", "space_group": "Cmc2_1", "property": "plasma frequency and Fermi velocity", "method": {"name": "r²SCAN", "program": "The DFT code and BoltzTraP2 26.3.1", "known_error": "In our tests on 28 metals, its plasma frequencies missed the measured ones by 13% in the median and were mostly too high, most of all in the magnets Fe and FeSn, at 1.7 and 2.6 times the measured."}, "notes": ["BoltzTraP2 interpolated the bands from 320 irreducible k-points. The sums over the Fermi surface are at 300 K, without spin–orbit coupling. The plasma frequency is Drude's, unscreened. All electrons are taken to have one mean free path λ, which isn't calculated. Correlations that make electrons heavier are left out.", "These are the figures of the magnetic order that is given, and can change much with that order.", "The remaining notes are on the crystal's structure and ground state.", "r²SCAN puts the magnetic metals Cr, Fe and Co too low in energy beside many of their compounds, so one that has been made can seem unstable, most of all where that element is among its competing phases.", "r²SCAN can give a metal moments that are too large, or that the real one lacks, and can choose the wrong order."], "structure": {"cell": {"a": 10.031, "b": 7.897, "c": 7.425}, "sites": [["Fe", "4a", 0, 0.0386, 0.0239], ["Fe", "4a", 0, 0.3445, 0.5], ["Fe", "8b", 0.1195, 0.3192, 0.9977], ["Fe", "8b", 0.1242, 0.4953, 0.2501], ["Fe", "8b", 0.1519, 0.1588, 0.3147], ["Fe", "8b", 0.1525, 0.1649, 0.6911], ["Si", "8b", 0.2477, 0.0776, 1.0019], ["C", "4a", 0, 0.2982, 0.2145], ["C", "4a", 0, 0.3128, 0.7815]], "relaxed_in": "r²SCAN", "starting_structure": "a calculated one from the Materials Project"}, "values": {"plasma_frequency_eV": 2.23, "rms_fermi_velocity_1e5_m_per_s": 2.06, "resistivity_times_mean_free_path_1e-16_ohm_m2": 23.9, "lowest_plasma_frequency_eV": 1.89, "highest_plasma_frequency_eV": 2.65, "resistivity_times_mean_free_path_along_best_axis_1e-16_ohm_m2": 16.6, "resistivity_times_mean_free_path_along_worst_axis_1e-16_ohm_m2": 32.1, "spin_polarisation_of_current_percent": 46}, "ground_state": {"method": "r²SCAN", "program": "dft", "energy_above_hull_meV_per_atom": 68, "magnetic_order": "ferromagnetic"}, "notes_on_the_results": {"notes": ["The plasma frequency is 2.65 eV along c, 2.09 along b and 1.89 along a, with a root mean square of 2.23.", "The resistivity times λ is 16.6 × 10⁻¹⁶ Ω m² along c, 29.1 along b and 32.1 along a, with a harmonic mean of 23.9.", "The mean plasma frequency is 1.91 eV for the majority spin and 1.16 eV for the minority spin, which add in squares. In these sums the two spins have 0.16 and 0.31 states per eV and atom, with root-mean-square velocities of 3.03 and 1.31 × 10⁵ m/s. With one relaxation time, the current's spin polarisation is 46%, in favour of the majority spin."]}, "run_times": {"this_property": ["r²SCAN single point with band energies, 8 runs (28 atoms, 320 k-points, spin-polarised): from 2.4 min (bands at 58 k-points) to 5.3 min (bands at 160 k-points) on 16 vCPUs, summing to 30 min.", "BoltzTraP2, band interpolation and Boltzmann transport, 3 runs (28 atoms, 20 bands): from 6 s (58 irreducible k-points) to 8 s (320 irreducible k-points) on 4 vCPUs (AMD EPYC), summing to 21 s.", "Together these used 7.9 vCPU-hours."]}}